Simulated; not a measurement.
{"formula": "MgNiGe", "space_group": "I4/mmm", "property": "plasma frequency and Fermi velocity", "method": {"name": "r²SCAN", "program": "The DFT code and BoltzTraP2 26.3.1", "known_error": "In our tests on 28 metals, its plasma frequencies missed the measured ones by 13% in the median and were mostly too high, most of all in the magnets Fe and FeSn, at 1.7 and 2.6 times the measured."}, "notes": ["BoltzTraP2 interpolated the bands from 210 irreducible k-points. The sums over the Fermi surface are at 300 K, without spin–orbit coupling. The plasma frequency is Drude's, unscreened. All electrons are taken to have one mean free path λ, which isn't calculated. Correlations that make electrons heavier are left out.", "These are the figures of the magnetic order that is given, and can change much with that order."], "caution": "The crystal's structure or ground state is in some doubt; see the notes after the results.", "values": {"plasma_frequency_eV": 4.63, "rms_fermi_velocity_1e5_m_per_s": 4.64, "resistivity_times_mean_free_path_1e-16_ohm_m2": 13.2, "lowest_plasma_frequency_eV": 2.72, "highest_plasma_frequency_eV": 5.33, "resistivity_times_mean_free_path_along_best_axis_1e-16_ohm_m2": 10.0, "resistivity_times_mean_free_path_along_worst_axis_1e-16_ohm_m2": 36.0, "spin_polarisation_of_current_percent": 31}, "structure": {"cell": {"a": 3.932, "c": 12.072}, "sites": [["Mg", "4e", 0, 0, 0.1532], ["Ni", "4c", 0, 0.5, 0], ["Ge", "4e", 0, 0, 0.382]], "relaxed_in": "r²SCAN", "starting_structure": "a calculated one from the Alexandria database"}, "ground_state": {"method": "r²SCAN", "program": "dft", "energy_above_hull_meV_per_atom": 29, "magnetic_order": "ferromagnetic", "kind_of_order_is_decided_in_this_method": false}, "notes_on_the_results": {"notes": ["The plasma frequency is 5.33 eV in the ab plane and 2.72 along c, with a root mean square of 4.63.", "The resistivity times λ is 10.0 × 10⁻¹⁶ Ω m² in the ab plane and 36.0 along c, with a harmonic mean of 13.2.", "The mean plasma frequency is 3.74 eV for the majority spin and 2.72 eV for the minority spin, which add in squares. In these sums the two spins have 0.16 and 0.44 states per eV and atom, with root-mean-square velocities of 7.33 and 3.18 × 10⁵ m/s. With one relaxation time, the current's spin polarisation is 31%, in favour of the majority spin.", "The remaining notes are on the crystal's structure and ground state.", "The crystal lies 29 meV per atom above another structure of this formula, a measured one (COD 4335168) in space group Pnma.", "The magnetic order is undecided, since the lowest states are too close to rank with confidence. DFT often gives a metal weak moments that the real one lacks, so this one's may not be real."]}, "run_times": {"this_property": ["r²SCAN single point with band energies (6 atoms, 972 k-points, bands at 87 k-points, spin-polarised): 43 s on 4 vCPUs (Intel Xeon).", "r²SCAN single point with band energies, 2 runs (6 atoms, 972 k-points, spin-polarised): 18 s (bands at 320 k-points) and 20 s (bands at 210 k-points) on 16 vCPUs (Intel Xeon).", "BoltzTraP2, band interpolation and Boltzmann transport, 2 runs (6 atoms, 9 bands): 15 s (87 irreducible k-points) and 22 s (210 irreducible k-points) on 4 vCPUs (AMD EPYC).", "Together these used 15 vCPU-minutes."]}}